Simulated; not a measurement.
{"material": "amorphous Al₀.₆B₀.₄O₁.₅ on Si", "family": "amorphous insulators on silicon, germanium and other cubic channels", "design": {"channel": "Si", "host": "Al", "guest": "B", "share": 0.4, "nitrogen": 0}, "what": "one periodic stack of amorphous Al₀.₆B₀.₄O₁.₅ and Si(001), with two interfaces", "formula": "Al34B22O100Si88", "method": "A stack is periodic, with two abrupt interfaces on Si(001), and has no native oxide, interlayer, hydrogen or fixed charge. The insulator has just enough extra anions to take the electrons of the faces' cut bonds. The insulator was melted and quenched between the faces by the learned potential PET-MAD, with every mass set to 25 u, under restraints that keep the channel whole, its back bonds free of anions, the anions apart and the film unpolarised. Then r²SCAN relaxed it for up to about eight steps at one k-point, with the channel's inner planes held, and lined up the two sides by the potentials at their atoms. The insulator's edges are medians over 6 cells of the glass alone, which PET-MAD quenched and r²SCAN relaxed. They are from PBE0 with 1/ε∞ of exact exchange, in one snapshot of PET-MAD's zero-point and 300 K vibrations. The channel's edges are HSE06's at r²SCAN's lattice, with the valence edge raised as spin–orbit coupling raises r²SCAN's. The code is our DFT code, but for the channel's lattice and spin–orbit shift and the glass's ε∞, which are VASP's.", "check_against_measurements": {"summary": "This method failed its check, against internal photoemission from one group on 12 channels and photoemission from seven groups on silicon. Between channels, a change in the insulator's conduction edge over the channel's valence edge was 0.68 eV off (root mean square), where 0.5 was allowed and predicting no change gives 0.70. A change of insulator was 0.69 eV off for electrons, against 0.64, and 0.87 for holes, against 0.92. Without silica, both were about twice as far off as predicting no change. Against internal photoemission, the conduction edges of insulators other than silica lay 0.5 eV too low on silicon, on average, and 0.5 eV too high on germanium. Barriers for holes were 0.7 eV too high on average, and Al₂O₃'s and HfO₂'s on silicon 0.9 to 2.3 eV too high. Nine of the alloy channels weren't compared, SiGe among them. The channel's gap, which the barrier for electrons subtracts, is unchecked, as are the density, the permittivity and the bonds.", "properties": {}}, "caveats": ["The potential feels no long-range field, and it sets where the ions near the interface end up, and so the interface's dipole. Melting eight pairs again in r²SCAN moved their mean barriers by up to 0.7 eV, and the standard errors leave that out.", "A stack has a gap if r²SCAN gives it over 0.3 eV at its one k-point. The others are averaged in, and the mean is unsound if they are the majority.", "By our own rule, a cell is partly crystallised if its cations' strongest Bragg peak is over half a perfect crystal's. Glassy ones have 0.15 to 0.4 of it, and some lie between.", "The hybrid's gaps of these glasses can miss those of real films by about 2 eV either way. Silica's is 9.9 eV against a measured 8.9 (Afanas'ev and Stesmans, 2000)."], "why_null": "On silicon, melts by this potential put the conduction edges of Al₂O₃, AlN and ZrO₂ 0.9 to 1.7 eV below those from internal photoemission, so such melts' barriers are left null where the cations are mostly Al or mostly Zr.", "against_photoemission": "This very pair wasn't compared. In the check's Al₂O₃ on Si, the insulator's conduction edge over the channel's valence edge is 1.37 eV below the median of 4 series of measurements (whose values span 0.6 eV), and the barrier for holes is 1.87 eV above the median of 6 series of measurements (whose values span 1.0 eV). This design may miss by another amount.", "this_stack": {"electron_barrier_ev": null, "hole_barrier_ev": null, "r2scan_gap_at_one_k_point_ev": 1.215}, "mean_of_all_stacks": {"electron_barrier_ev": null, "hole_barrier_ev": null, "percent_with_a_gap": 90.0}, "partly_crystallised": false, "strongest_bragg_peak_of_the_cations": 0.232, "mean_atom_of_the_channel_faces": {"bonds_to_insulator_anions": 2.0, "bonds_to_insulator_cations": 0.062, "bonds_along_the_face": 0.0, "share_with_under_four_bonds": 0.0}, "largest_force_left_ev_angstrom": 0.049, "quench_ps": 13.8, "structure_from_learned_potential": {"lattice_angstrom": [[10.88, 0.0, 0.0], [0.0, 10.88, 0.0], [0.0, 0.0, 32.825]], "sites_fractional": [["Si", 0.0191, 0.0222, 0.4112], ["Si", 0.2189, 0.2327, 0.4156], ["Si", 0.9841, 0.484, 0.4097], ["Si", 0.2434, 0.7517, 0.41], ["Si", 0.522, 0.02, 0.418], ["Si", 0.7779, 0.2769, 0.412], ["Si", 0.5389, 0.5347, 0.4219], ["Si", 0.7464, 0.7447, 0.4153], ["Si", 0.1287, 0.3764, 0.3708], ["Si", 0.3731, 0.1255, 0.3776], ["Si", 0.1238, 0.8794, 0.3698], ["Si", 0.3836, 0.6236, 0.3761], ["Si", 0.6243, 0.3826, 0.376], ["Si", 0.8771, 0.1293, 0.3713], ["Si", 0.6336, 0.8855, 0.3744], ["Si", 0.8775, 0.6322, 0.3722], ["Si", 0.0022, 0.2527, 0.3301], ["Si", 0.255, 0.0037, 0.3317], ["Si", 0.0003, 0.7526, 0.3304], ["Si", 0.2575, 0.5029, 0.3323], ["Si", 0.4985, 0.2526, 0.3347], ["Si", 0.7537, 0.0033, 0.3309], ["Si", 0.5034, 0.7547, 0.3335], ["Si", 0.7502, 0.5021, 0.3321], ["Si", 0.125, 0.125, 0.29], ["Si", 0.375, 0.375, 0.29], ["Si", 0.125, 0.625, 0.29], ["Si", 0.375, 0.875, 0.29], ["Si", 0.625, 0.125, 0.29], ["Si", 0.875, 0.375, 0.29], ["Si", 0.625, 0.625, 0.29], ["Si", 0.875, 0.875, 0.29], ["Si", 0.0, 0.0, 0.2486], ["Si", 0.25, 0.25, 0.2486], ["Si", 0.0, 0.5, 0.2486], ["Si", 0.25, 0.75, 0.2486], ["Si", 0.5, 0.0, 0.2486], ["Si", 0.75, 0.25, 0.2486], ["Si", 0.5, 0.5, 0.2486], ["Si", 0.75, 0.75, 0.2486], ["Si", 0.125, 0.375, 0.2072], ["Si", 0.375, 0.125, 0.2072], ["Si", 0.125, 0.875, 0.2072], ["Si", 0.375, 0.625, 0.2072], ["Si", 0.625, 0.375, 0.2072], ["Si", 0.875, 0.125, 0.2072], ["Si", 0.625, 0.875, 0.2072], ["Si", 0.875, 0.625, 0.2072], ["Si", 0.0, 0.25, 0.1657], ["Si", 0.25, 0.0, 0.1657], ["Si", 0.0, 0.75, 0.1657], ["Si", 0.25, 0.5, 0.1657], ["Si", 0.5, 0.25, 0.1657], ["Si", 0.75, 0.0, 0.1657], ["Si", 0.5, 0.75, 0.1657], ["Si", 0.75, 0.5, 0.1657], ["Si", 0.125, 0.125, 0.1243], ["Si", 0.375, 0.375, 0.1243], ["Si", 0.125, 0.625, 0.1243], ["Si", 0.375, 0.875, 0.1243], ["Si", 0.625, 0.125, 0.1243], ["Si", 0.875, 0.375, 0.1243], ["Si", 0.625, 0.625, 0.1243], ["Si", 0.875, 0.875, 0.1243], ["Si", 0.0049, 0.9963, 0.0826], ["Si", 0.25, 0.2477, 0.0847], ["Si", 0.997, 0.5015, 0.0825], ["Si", 0.247, 0.7504, 0.0832], ["Si", 0.5046, 0.0001, 0.0826], ["Si", 0.7497, 0.2452, 0.0818], ["Si", 0.5004, 0.5008, 0.0827], ["Si", 0.7494, 0.7464, 0.0816], ["Si", 0.1223, 0.3681, 0.0445], ["Si", 0.3733, 0.125, 0.0438], ["Si", 0.1251, 0.8696, 0.0392], ["Si", 0.3723, 0.6275, 0.0425], ["Si", 0.6178, 0.3697, 0.0414], ["Si", 0.8807, 0.1179, 0.0411], ["Si", 0.6272, 0.8739, 0.0398], ["Si", 0.8676, 0.6168, 0.0383], ["Si", 0.987, 0.2627, 0.0006], ["Si", 0.2722, 0.985, 0.0015], ["Si", 0.9838, 0.7536, 0.9982], ["Si", 0.2579, 0.4808, 0.0059], ["Si", 0.4674, 0.27, 0.001], ["Si", 0.784, 0.9686, 0.0001], ["Si", 0.4748, 0.7723, 0.0013], ["Si", 0.7638, 0.4594, 0.9983], ["Al", 0.9678, 0.8219, 0.6607], ["O", 0.7672, 0.8158, 0.5686], ["B", 0.0864, 0.8464, 0.7329], ["O", 0.4835, 0.5683, 0.5607], ["O", 0.5655, 0.3239, 0.8902], ["Al", 0.8589, 0.8802, 0.8441], ["O", 0.3086, 0.2594, 0.9142], ["O", 0.3718, 0.8185, 0.5714], ["Al", 0.4714, 0.197, 0.9076], ["Al", 0.3267, 0.8948, 0.7715], ["O", 0.8158, 0.7911, 0.4566], ["Al", 0.4841, 0.9642, 0.8735], ["O", 0.9785, 0.875, 0.6068], ["Al", 0.9782, 0.2213, 0.9056], ["B", 0.0864, 0.9404, 0.6147], ["O", 0.8374, 0.8481, 0.6947], ["O", 0.2561, 0.298, 0.4579], ["O", 0.0428, 0.4865, 0.6058], ["Al", 0.6341, 0.7353, 0.8395], ["O", 0.9351, 0.2591, 0.6052], ["O", 0.9545, 0.8464, 0.5105], ["O", 0.7919, 0.0136, 0.8653], ["O", 0.5911, 0.1362, 0.4393], ["O", 0.7226, 0.6258, 0.5984], ["O", 0.1177, 0.1261, 0.4269], ["Al", 0.6271, 0.4949, 0.5874], ["B", 0.0786, 0.442, 0.8642], ["O", 0.315, 0.0919, 0.6959], ["O", 0.5502, 0.3114, 0.6914], ["B", 0.0819, 0.9608, 0.882], ["O", 0.1985, 0.509, 0.959], ["O", 0.6158, 0.3924, 0.5421], ["O", 0.213, 0.8841, 0.7309], ["O", 0.4336, 0.7705, 0.7597], ["B", 0.4117, 0.8559, 0.4642], ["O", 0.5149, 0.7063, 0.9598], ["O", 0.4648, 0.5, 0.7458], ["O", 0.1572, 0.678, 0.4424], ["Al", 0.7227, 0.5915, 0.7574], ["O", 0.1644, 0.9761, 0.5871], ["Al", 0.415, 0.2067, 0.7017], ["O", 0.0037, 0.5187, 0.7313], ["O", 0.2438, 0.8403, 0.8124], ["O", 0.6139, 0.6396, 0.7955], ["O", 0.7403, 0.6134, 0.703], ["O", 0.0049, 0.5557, 0.8805], ["O", 0.8095, 0.217, 0.8116], ["Al", 0.6893, 0.765, 0.6844], ["B", 0.8324, 0.3052, 0.5896], ["Al", 0.9222, 0.8044, 0.5592], ["O", 0.3728, 0.8778, 0.9894], ["B", 0.6653, 0.2745, 0.5389], ["O", 0.0049, 0.9092, 0.7541], ["Al", 0.4526, 0.5994, 0.7861], ["O", 0.6702, 0.808, 0.634], ["B", 0.6523, 0.1884, 0.4715], ["O", 0.5803, 0.0734, 0.898], ["Al", 0.32, 0.995, 0.5801], ["Al", 0.2775, 0.4915, 0.8359], ["B", 0.9931, 0.3902, 0.7176], ["O", 0.7037, 0.4214, 0.7607], ["Al", 0.4444, 0.6765, 0.9138], ["O", 0.0921, 0.6887, 0.7963], ["O", 0.3701, 0.0792, 0.8792], ["O", 0.5159, 0.2099, 0.9599], ["O", 0.0296, 0.6953, 0.9556], ["Al", 0.5576, 0.3736, 0.7426], ["O", 0.7246, 0.4776, 0.8714], ["O", 0.8818, 0.3681, 0.9969], ["O", 0.9546, 0.9576, 0.4497], ["O", 0.5073, 0.9324, 0.4585], ["O", 0.7987, 0.7259, 0.8504], ["Al", 0.7376, 0.0785, 0.816], ["O", 0.4022, 0.7879, 0.4993], ["B", 0.3079, 0.2216, 0.623], ["B", 0.2061, 0.7238, 0.8064], ["O", 0.3694, 0.9865, 0.5297], ["Al", 0.7339, 0.0804, 0.9096], ["O", 0.9804, 0.6522, 0.5709], ["O", 0.005, 0.885, 0.8641], ["O", 0.4367, 0.4672, 0.8287], ["O", 0.8832, 0.8609, 0.9891], ["O", 0.1233, 0.4556, 0.8197], ["O", 0.0214, 0.3349, 0.8731], ["O", 0.404, 0.6583, 0.6352], ["B", 0.0891, 0.5853, 0.5831], ["O", 0.2329, 0.0571, 0.9614], ["O", 0.2052, 0.6161, 0.5764], ["O", 0.029, 0.364, 0.68], ["O", 0.3989, 0.8375, 0.8981], ["O", 0.8794, 0.3833, 0.4172], ["O", 0.0761, 0.0885, 0.8905], ["O", 0.5078, 0.4904, 0.4672], ["B", 0.3853, 0.8638, 0.5321], ["Al", 0.8831, 0.5646, 0.6085], ["Al", 0.3023, 0.4128, 0.9285], ["O", 0.8584, 0.6924, 0.7603], ["B", 0.7144, 0.757, 0.5998], ["O", 0.7508, 0.0225, 0.9567], ["O", 0.5735, 0.8788, 0.841], ["O", 0.3467, 0.8606, 0.6566], ["Al", 0.4805, 0.4627, 0.5187], ["O", 0.7584, 0.246, 0.4608], ["O", 0.7571, 0.2366, 0.5636], ["B", 0.2804, 0.3887, 0.4858], ["O", 0.6403, 0.645, 0.4279], ["O", 0.5062, 0.7481, 0.6906], ["B", 0.1463, 0.5647, 0.46], ["O", 0.6417, 0.8231, 0.7358], ["O", 0.3833, 0.2908, 0.6532], ["O", 0.3616, 0.3799, 0.9854], ["O", 0.0519, 0.7541, 0.7054], ["O", 0.5512, 0.6471, 0.8741], ["Al", 0.0251, 0.5472, 0.7855], ["O", 0.0348, 0.5083, 0.4561], ["O", 0.2998, 0.6321, 0.8093], ["O", 0.5855, 0.1115, 0.8039], ["O", 0.0337, 0.2327, 0.9551], ["O", 0.0998, 0.9442, 0.6575], ["O", 0.3661, 0.1232, 0.6074], ["Al", 0.9148, 0.6424, 0.7075], ["O", 0.1963, 0.9212, 0.8964], ["Al", 0.8357, 0.3455, 0.7843], ["O", 0.5522, 0.4142, 0.6256], ["O", 0.9225, 0.6597, 0.6521], ["O", 0.8021, 0.9347, 0.7955], ["O", 0.3263, 0.8522, 0.4343], ["Al", 0.24, 0.1044, 0.9111], ["O", 0.8853, 0.4951, 0.8084], ["B", 0.5239, 0.7863, 0.7306], ["O", 0.6126, 0.1968, 0.5105], ["Al", 0.2487, 0.9564, 0.6825], ["O", 0.3521, 0.3695, 0.5182], ["Al", 0.8497, 0.8578, 0.7506], ["Al", 0.5389, 0.4796, 0.8722], ["O", 0.7948, 0.426, 0.5976], ["O", 0.4004, 0.0313, 0.7759], ["O", 0.244, 0.7027, 0.9062], ["Al", 0.0572, 0.335, 0.6288], ["O", 0.2414, 0.5095, 0.4789], ["O", 0.2031, 0.4698, 0.8845], ["B", 0.2732, 0.8227, 0.8993], ["B", 0.9088, 0.8634, 0.4731], ["Al", 0.716, 0.3613, 0.9094], ["O", 0.1938, 0.2607, 0.6184], ["B", 0.4878, 0.1181, 0.7797], ["Al", 0.1151, 0.6086, 0.9217], ["O", 0.4207, 0.5115, 0.9121], ["O", 0.7153, 0.4573, 0.9519], ["B", 0.4126, 0.7552, 0.6594], ["O", 0.944, 0.3172, 0.7462], ["B", 0.5013, 0.3484, 0.6535], ["Al", 0.8519, 0.5669, 0.8568], ["O", 0.8116, 0.2274, 0.9092], ["O", 0.4733, 0.2261, 0.7538], ["Al", 0.3612, 0.6564, 0.5842]]}, "structure_after_r2scan": {"lattice_angstrom": [[10.88, 0.0, 0.0], [0.0, 10.88, 0.0], [0.0, 0.0, 32.825]], "sites_fractional": [["Si", 0.0195, 0.0207, 0.4108], ["Si", 0.2204, 0.2276, 0.4151], ["Si", 0.9783, 0.4741, 0.4105], ["Si", 0.2395, 0.7504, 0.4108], ["Si", 0.5178, 0.0092, 0.4156], ["Si", 0.7731, 0.2702, 0.4105], ["Si", 0.5389, 0.5339, 0.4207], ["Si", 0.7472, 0.7407, 0.4138], ["Si", 0.1286, 0.374, 0.3717], ["Si", 0.3711, 0.12, 0.3766], ["Si", 0.1229, 0.8775, 0.3699], ["Si", 0.385, 0.6279, 0.377], ["Si", 0.621, 0.3794, 0.3756], ["Si", 0.8787, 0.1275, 0.3709], ["Si", 0.6395, 0.8853, 0.3732], ["Si", 0.8781, 0.6259, 0.3724], ["Si", 0.0028, 0.2526, 0.3299], ["Si", 0.2525, 0.0014, 0.3309], ["Si", 0.999, 0.7499, 0.3305], ["Si", 0.2571, 0.5039, 0.333], ["Si", 0.4968, 0.2495, 0.334], ["Si", 0.7559, 0.004, 0.3297], ["Si", 0.5047, 0.7557, 0.3332], ["Si", 0.7488, 0.4996, 0.3318], ["Si", 0.125, 0.125, 0.29], ["Si", 0.375, 0.375, 0.29], ["Si", 0.125, 0.625, 0.29], ["Si", 0.375, 0.875, 0.29], ["Si", 0.625, 0.125, 0.29], ["Si", 0.875, 0.375, 0.29], ["Si", 0.625, 0.625, 0.29], ["Si", 0.875, 0.875, 0.29], ["Si", 0.0, 0.0, 0.2486], ["Si", 0.25, 0.25, 0.2486], ["Si", 0.0, 0.5, 0.2486], ["Si", 0.25, 0.75, 0.2486], ["Si", 0.5, 0.0, 0.2486], ["Si", 0.75, 0.25, 0.2486], ["Si", 0.5, 0.5, 0.2486], ["Si", 0.75, 0.75, 0.2486], ["Si", 0.125, 0.375, 0.2072], ["Si", 0.375, 0.125, 0.2072], ["Si", 0.125, 0.875, 0.2072], ["Si", 0.375, 0.625, 0.2072], ["Si", 0.625, 0.375, 0.2072], ["Si", 0.875, 0.125, 0.2072], ["Si", 0.625, 0.875, 0.2072], ["Si", 0.875, 0.625, 0.2072], ["Si", 0.0, 0.25, 0.1657], ["Si", 0.25, 0.0, 0.1657], ["Si", 0.0, 0.75, 0.1657], ["Si", 0.25, 0.5, 0.1657], ["Si", 0.5, 0.25, 0.1657], ["Si", 0.75, 0.0, 0.1657], ["Si", 0.5, 0.75, 0.1657], ["Si", 0.75, 0.5, 0.1657], ["Si", 0.125, 0.125, 0.1243], ["Si", 0.375, 0.375, 0.1243], ["Si", 0.125, 0.625, 0.1243], ["Si", 0.375, 0.875, 0.1243], ["Si", 0.625, 0.125, 0.1243], ["Si", 0.875, 0.375, 0.1243], ["Si", 0.625, 0.625, 0.1243], ["Si", 0.875, 0.875, 0.1243], ["Si", 0.0031, 0.9978, 0.0824], ["Si", 0.2486, 0.2487, 0.0848], ["Si", 0.995, 0.5027, 0.0825], ["Si", 0.246, 0.752, 0.083], ["Si", 0.5032, 0.0007, 0.0823], ["Si", 0.7486, 0.2465, 0.0819], ["Si", 0.4992, 0.5019, 0.0827], ["Si", 0.7481, 0.7477, 0.0814], ["Si", 0.1189, 0.3682, 0.0446], ["Si", 0.3699, 0.1253, 0.0435], ["Si", 0.1227, 0.871, 0.0391], ["Si", 0.3726, 0.6302, 0.042], ["Si", 0.6166, 0.3709, 0.0412], ["Si", 0.8777, 0.1195, 0.0407], ["Si", 0.6248, 0.8739, 0.0389], ["Si", 0.8664, 0.6186, 0.0379], ["Si", 0.9838, 0.2646, 0.0003], ["Si", 0.2684, 0.9853, 0.0014], ["Si", 0.9807, 0.7575, 0.9981], ["Si", 0.2546, 0.4841, 0.0074], ["Si", 0.4638, 0.2717, 0.0019], ["Si", 0.7808, 0.9704, 1.0], ["Si", 0.4722, 0.7739, 0.9994], ["Si", 0.7623, 0.4619, 0.9986], ["Al", 0.9673, 0.8178, 0.6582], ["O", 0.771, 0.8101, 0.5671], ["B", 0.0628, 0.8591, 0.7328], ["O", 0.485, 0.5654, 0.561], ["O", 0.5571, 0.3267, 0.8911], ["Al", 0.8422, 0.8875, 0.8418], ["O", 0.2983, 0.2645, 0.9148], ["O", 0.3746, 0.8162, 0.5727], ["Al", 0.4611, 0.1996, 0.9085], ["Al", 0.3016, 0.9343, 0.7711], ["O", 0.8176, 0.7869, 0.4553], ["Al", 0.4737, 0.9729, 0.8714], ["O", 0.9809, 0.8666, 0.6044], ["Al", 0.9684, 0.2252, 0.9059], ["B", 0.0863, 0.9364, 0.6119], ["O", 0.8319, 0.8389, 0.6895], ["O", 0.2646, 0.2892, 0.4578], ["O", 0.0436, 0.4795, 0.6062], ["Al", 0.6176, 0.7389, 0.8368], ["O", 0.931, 0.2528, 0.6073], ["O", 0.9592, 0.8362, 0.5084], ["O", 0.7783, 0.0203, 0.8644], ["O", 0.5614, 0.1222, 0.4448], ["O", 0.7239, 0.621, 0.5968], ["O", 0.1175, 0.1237, 0.4275], ["Al", 0.6263, 0.4911, 0.5866], ["B", 0.064, 0.449, 0.8651], ["O", 0.3281, 0.0755, 0.6954], ["O", 0.553, 0.3028, 0.6898], ["B", 0.0699, 0.9661, 0.8791], ["O", 0.1942, 0.5144, 0.9603], ["O", 0.6173, 0.3906, 0.5415], ["O", 0.1843, 0.9084, 0.7324], ["O", 0.4305, 0.865, 0.7502], ["B", 0.4072, 0.8386, 0.4653], ["O", 0.5074, 0.7128, 0.9562], ["O", 0.457, 0.4867, 0.7449], ["O", 0.1446, 0.6614, 0.4357], ["Al", 0.7091, 0.5958, 0.7547], ["O", 0.1632, 0.9716, 0.5837], ["Al", 0.4177, 0.1983, 0.701], ["O", 0.9871, 0.5252, 0.7307], ["O", 0.2461, 0.8381, 0.8089], ["O", 0.593, 0.648, 0.7906], ["O", 0.7269, 0.617, 0.701], ["O", 0.9927, 0.5622, 0.8804], ["O", 0.7764, 0.2211, 0.8077], ["Al", 0.6795, 0.7648, 0.6801], ["B", 0.8296, 0.2998, 0.5906], ["Al", 0.9251, 0.7952, 0.5565], ["O", 0.3701, 0.8802, 0.9883], ["B", 0.6638, 0.2711, 0.539], ["O", 0.9727, 0.9164, 0.7516], ["Al", 0.4482, 0.5667, 0.7892], ["O", 0.6567, 0.8026, 0.6295], ["B", 0.6383, 0.1774, 0.4717], ["O", 0.5702, 0.0776, 0.8975], ["Al", 0.3183, 0.992, 0.5765], ["Al", 0.2645, 0.4955, 0.8375], ["B", 0.9823, 0.3954, 0.7186], ["O", 0.6977, 0.4276, 0.7591], ["Al", 0.4302, 0.6821, 0.9116], ["O", 0.0941, 0.6896, 0.7899], ["O", 0.3586, 0.0851, 0.8799], ["O", 0.5082, 0.2126, 0.9599], ["O", 0.027, 0.7018, 0.9549], ["Al", 0.5578, 0.3675, 0.7402], ["O", 0.7117, 0.4834, 0.8715], ["O", 0.8801, 0.3704, 0.9937], ["O", 0.954, 0.9567, 0.4495], ["O", 0.5035, 0.8998, 0.4501], ["O", 0.7824, 0.7305, 0.8485], ["Al", 0.7107, 0.0805, 0.8167], ["O", 0.419, 0.7756, 0.5019], ["B", 0.3031, 0.2146, 0.6233], ["B", 0.2083, 0.7237, 0.8009], ["O", 0.379, 0.978, 0.528], ["Al", 0.7233, 0.0842, 0.91], ["O", 0.9831, 0.6437, 0.5703], ["O", 0.9916, 0.895, 0.8594], ["O", 0.4228, 0.4561, 0.8302], ["O", 0.8807, 0.8645, 0.9874], ["O", 0.1117, 0.4629, 0.8203], ["O", 0.0069, 0.3409, 0.873], ["O", 0.4119, 0.6507, 0.6364], ["B", 0.0916, 0.5786, 0.5838], ["O", 0.2258, 0.0532, 0.9604], ["O", 0.2079, 0.6111, 0.5788], ["O", 0.0188, 0.3634, 0.6815], ["O", 0.3881, 0.8447, 0.8951], ["O", 0.8712, 0.3771, 0.4203], ["O", 0.0657, 0.0927, 0.8893], ["O", 0.5098, 0.488, 0.4663], ["B", 0.396, 0.8554, 0.5327], ["Al", 0.8834, 0.5592, 0.6079], ["Al", 0.2958, 0.4158, 0.9308], ["O", 0.8388, 0.7004, 0.7589], ["B", 0.7119, 0.752, 0.5971], ["O", 0.7439, 0.0249, 0.9565], ["O", 0.5651, 0.884, 0.8405], ["O", 0.3253, 0.838, 0.6598], ["Al", 0.4818, 0.4626, 0.5175], ["O", 0.7449, 0.2261, 0.4577], ["O", 0.7548, 0.2326, 0.5645], ["B", 0.2839, 0.3856, 0.4838], ["O", 0.6408, 0.6431, 0.4275], ["O", 0.5053, 0.7553, 0.6915], ["B", 0.1425, 0.5535, 0.4569], ["O", 0.6458, 0.8534, 0.7291], ["O", 0.3839, 0.2815, 0.6528], ["O", 0.3575, 0.383, 0.9859], ["O", 0.043, 0.7614, 0.7055], ["O", 0.53, 0.6476, 0.8692], ["Al", 0.0154, 0.5509, 0.7849], ["O", 0.0316, 0.4951, 0.4572], ["O", 0.2996, 0.6275, 0.8055], ["O", 0.5521, 0.1084, 0.8091], ["O", 0.0302, 0.233, 0.9544], ["O", 0.0971, 0.945, 0.6546], ["O", 0.3591, 0.1188, 0.6055], ["Al", 0.902, 0.6531, 0.7067], ["O", 0.1829, 0.9224, 0.893], ["Al", 0.8253, 0.3513, 0.7853], ["O", 0.55, 0.408, 0.6244], ["O", 0.922, 0.6543, 0.6512], ["O", 0.7781, 0.9414, 0.7943], ["O", 0.2981, 0.8404, 0.4455], ["Al", 0.2285, 0.1106, 0.9117], ["O", 0.8746, 0.5017, 0.8086], ["B", 0.5209, 0.8314, 0.7264], ["O", 0.6099, 0.1929, 0.5119], ["Al", 0.241, 0.9501, 0.6829], ["O", 0.3514, 0.3727, 0.5179], ["Al", 0.8165, 0.8656, 0.7474], ["Al", 0.5279, 0.4801, 0.8739], ["O", 0.7938, 0.4211, 0.5986], ["O", 0.3454, 0.0794, 0.7862], ["O", 0.2385, 0.706, 0.9045], ["Al", 0.052, 0.331, 0.6307], ["O", 0.2432, 0.5044, 0.4745], ["O", 0.1892, 0.4754, 0.8857], ["B", 0.2633, 0.8276, 0.8966], ["B", 0.9108, 0.8585, 0.4713], ["Al", 0.7074, 0.3658, 0.9104], ["O", 0.1885, 0.254, 0.6222], ["B", 0.4567, 0.1332, 0.7849], ["Al", 0.1107, 0.6112, 0.9224], ["O", 0.4101, 0.5151, 0.9119], ["O", 0.7102, 0.4633, 0.9521], ["B", 0.4085, 0.7468, 0.6614], ["O", 0.94, 0.324, 0.7491], ["B", 0.5016, 0.3406, 0.6521], ["Al", 0.8391, 0.5737, 0.8571], ["O", 0.8018, 0.2314, 0.9088], ["O", 0.4732, 0.2243, 0.7526], ["Al", 0.3646, 0.6528, 0.5855]]}, "definitions": "The barrier for holes is the channel's valence edge less the insulator's, and that for electrons is the insulator's conduction edge less the channel's. By our own rule, the glass's valence edge passes over one filled level for every 20 anions, which in oxides usually puts it 0.2 to 0.7 eV under the highest, and with nitrogen can put it further. Its conduction edge passes over up to as many empty levels that are spread over fewer than ten atoms.", "run_times": ["r²SCAN and HSE06 on the channel's crystal in our DFT code (8 atoms): 26 s on 16 vCPUs (Intel Xeon).", "melt, quench and vibrations of the glass with PET-MAD, 6 runs (125 atoms): 1,230 to 2,895 s each on 4 vCPUs (AMD EPYC, Intel Xeon).", "r²SCAN relaxation of the glass in our DFT code, 6 runs (125 atoms): 151 to 278 s each on 16 vCPUs (AMD EPYC).", "levels of the glass in our DFT code, once with HSE06 and twice with dielectric-dependent PBE0, 6 runs (125 atoms): 172 to 465 s each on 16 vCPUs (AMD EPYC, Intel Xeon).", "melt and quench of the insulator on the channel with PET-MAD, 10 runs (244 atoms): 619 to 1,450 s each on 16 vCPUs (AMD EPYC, Intel Xeon).", "r²SCAN relaxation of the stack in our DFT code, 10 runs (244 atoms): 80 to 220 s each on 16 vCPUs (AMD EPYC, Intel Xeon)."]}